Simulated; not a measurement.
{"formula": "CeFe2Al10", "space_group": "Cmcm", "property": "altermagnetism and spin splitting", "method": {"name": "r²SCAN", "program": "dft", "known_error": "Its classing of a given order agreed with a second analysis for all 137 antiferromagnets in our tests, so it is as sure as the calculated order and structure."}, "notes": ["The remaining notes are on the crystal's structure and ground state.", "r²SCAN leaves the 4f electron of trivalent Ce at the Fermi level, which can make an insulator a metal. A partly filled 4f shell has several states in r²SCAN, and a calculation can end in one that is up to 0.1 eV per atom above the lowest.", "r²SCAN can give a metal moments that are too large, or that the real one lacks, and can choose the wrong order."], "values": {"is_altermagnet": false, "largest_spin_moment_within_a_sphere_μB": 1.23, "best_other_order_less_best_altermagnet_meV_per_magnetic_atom": -6.5}, "structure": {"cell": {"a": 8.914, "b": 10.153, "c": 8.966}, "sites": [["Ce", "4c", 0, 0.1228, 0.25], ["Fe", "8d", 0.25, 0.25, 0], ["Al", "8e", 0.2278, 0, 0], ["Al", "8f", 0, 0.1624, 0.5987], ["Al", "8f", 0, 0.3769, 0.0532], ["Al", "8g", 0.1489, 0.6276, 0.25], ["Al", "8g", 0.2301, 0.3608, 0.25]], "relaxed_in": "r²SCAN", "starting_structure": "a calculated one from the Materials Project"}, "ground_state": {"method": "r²SCAN", "program": "dft", "energy_above_hull_meV_per_atom": 0, "magnetic_order": "antiferromagnetic"}, "notes_on_the_results": {"notes": ["In the calculated order, Fe spins are opposed in all of the Fe–Fe pairs at 4.46 Å and in all at 4.48 Å. In the calculated order, Ce spins are parallel out to 5.13 Å, and opposed in all of the Ce–Ce pairs at 6.76 Å and in all at 6.83 Å. The real crystal's pattern can be another.", "It isn't an altermagnet, since a translation takes one spin's atoms to the other's, which makes the two spins' bands the same at every k-point. Of the orders that were searched, the best altermagnet lies 6.5 meV per Ce or Fe atom higher. That compares the best order of each sort on the structure and k-points of the search's rougher runs, and so leaves out what each gains by relaxing."]}}